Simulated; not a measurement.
{"formula": "CsHgBr3", "space_group": "Pm-3m", "property": "relaxed structure and formation energy", "method": {"name": "r²SCAN+rVV10", "program": "dft"}, "notes": ["A learned potential took the relaxation's first steps, and DFT finished it. No distortion of lower symmetry was looked for, except any that an order of spins or orbitals brings, so the crystal may be unstable against one.", "The values with spin–orbit coupling rest on a further run, with no atom moved. All the others leave it out.", "The hull is built from a list of measured and predicted phases of these elements, in the same method. Most of those were relaxed by a learned potential and then loosely by DFT, which in a few left the potential's cell as it was.", "The states at the Fermi level are averaged over about 0.1 eV.", "The formation energy is relative to bcc Cs, solid Hg and solid Br₂.", "A real form can lie above another if it is made at high pressure or temperature. DFT can also misrank two forms, as r²SCAN puts rutile above anatase, and hcp Co above bcc."], "structure": {"cell": {"a": 5.55}, "sites": [["Cs", "1a", 0, 0, 0], ["Hg", "1b", 0.5, 0.5, 0.5], ["Br", "3c", 0, 0.5, 0.5]], "relaxed_in": "r²SCAN+rVV10", "before_relaxation": {"source": "a calculated one from the Materials Project", "space_group": "Pm-3m", "cell": {"a": 5.695}, "sites": [["Cs", "1a", 0, 0, 0], ["Hg", "1b", 0.5, 0.5, 0.5], ["Br", "3c", 0, 0.5, 0.5]]}}, "values": {"formation_energy_eV_per_atom": -1.171, "energy_above_hull_meV_per_atom": 15, "cohesive_energy_eV_per_atom": 2.36, "band_gap_eV": 0.0, "states_at_fermi_level_per_eV_per_atom": 0.14, "unenhanced_sommerfeld_coefficient_mJ_per_K2_per_mol_of_atoms": 0.33, "density_g_per_cm3": 5.57, "volume_Å3_per_atom": 34.2, "magnetic_order": "none", "formation_energy_with_spin_orbit_eV_per_atom": -1.166, "band_gap_with_spin_orbit_eV": 0.0, "states_at_fermi_level_with_spin_orbit_per_eV_per_atom": 0.14, "dimensions_of_bonding": 3, "is_polar": false, "nearest_neighbours_Å": {"Hg–Br": 2.78, "Cs–Br": 3.92}, "neighbours": {"Cs": "12 Br at 3.92 Å [CsBr₁₂ cuboctahedron]", "Hg": "6 Br at 2.78 Å [HgBr₆ octahedron]", "Br": "2 Hg at 2.78 Å (180° apart) and 4 Cs at 3.92 Å"}, "lowest_mixture_of_other_formulas": [{"formula": "CsHg2Br5", "space_group": "P2_1/m", "share_of_atoms": 0.533, "formation_energy_eV_per_atom": -0.947, "structure_is_from": "the Materials Project"}, {"formula": "Cs2HgBr4", "space_group": "P2_1/m", "share_of_atoms": 0.467, "formation_energy_eV_per_atom": -1.438, "structure_is_from": "the Materials Project"}], "energy_above_that_mixture_meV_per_atom": 5}, "measured": ["Measured on CsHgBr3 (trigonal noncentrosymmetric, P32): band gap 3.0 eV (powder, UV-vis diffuse reflectance).", "Measured: volume 38.42 Å³/atom (diffraction)."], "notes_on_the_results": {"notes": ["Through its 6 Br, Hg shares corners with 6 Hg (Hg–Br–Hg 180°). That count leaves out Cs.", "The crystal lies 15 meV per atom above another structure of this formula, one from the Materials Project in space group C2/c. That structure has a formation energy of −1.186 eV per atom and 36.0 Å³ per atom, and is listed with 30 atoms in its primitive cell. On its own mesh of k-points, that structure's gap is 1.5 eV in r²SCAN+rVV10. The Materials Project or the COD lists a sample in that space group.", "The relaxed crystal is itself among the listed phases, one from the Materials Project, and the Materials Project or the COD lists a sample in its space group.", "No lower state came from starting with parallel spins.", "Its electrons could fill whole bands, but these overlap the next by at least 0.96 eV."], "on_the_method": {"known_error": "On compounds with a large volume per atom in our tests, it missed measured formation enthalpies by 0.06 eV per atom and volumes by 1.7% on average. Its competing phases and elements may have used any of our builds. Put on one zero, their energies agreed within 0.13 meV per atom in nine of ten, but about one magnetic run in fifty ended in another state."}}, "run_times": {"relaxation_and_ground_state": ["r²SCAN+rVV10 single point, 5 runs (5 atoms): from 5 s (108 k-points, light settings) to 7 s (500 k-points) on 4 vCPUs (AMD EPYC), summing to 31 s.", "r²SCAN+rVV10 relaxation (5 atoms, 256 k-points, 5 steps): 10 s on 4 vCPUs (AMD EPYC).", "r²SCAN+rVV10 single point with band energies (5 atoms, 256 k-points, bands at 68 k-points): 10 s on 4 vCPUs (AMD EPYC).", "r²SCAN+rVV10 single point with density of states (5 atoms, 108 k-points, 864-point k-mesh for the density of states): 11 s on 4 vCPUs (AMD EPYC).", "r²SCAN+rVV10+SOC single point with density of states (5 atoms, 108 k-points, 864-point k-mesh for the density of states): 8 s on 16 vCPUs (AMD EPYC).", "Together these used 6.3 vCPU-minutes."]}}